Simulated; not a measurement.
{"formula": "CaCoTe2O8", "space_group": "Cmmm", "property": "band gap", "method": {"name": "HSE06, without phonons or spin–orbit coupling, but for the values that name the coupling", "program": "dft", "known_error": "In our tests on 44 magnetic insulators of 3d metals, HSE06 missed the measured gap, mostly an edge of absorption, by 0.7 eV on average, and was usually too wide."}, "notes": ["Whether the gap is direct is judged in the zone of the magnetic cell, which is twice as large as the crystal's primitive cell and folds its bands.", "That is with the moments along c, and is only an estimate, since a magnet's band edges may be other states in the two methods.", "The remaining notes are on the crystal's structure and ground state.", "r²SCAN+U can choose the wrong magnetic order, or give one to a crystal that really has none."], "values": {"band_gap_eV": 1.97, "gap_type": "indirect", "least_direct_gap_eV": 2.29, "band_gap_with_spin_orbit_eV": 1.97, "sizes_of_the_largest_moments_within_atomic_spheres_μB": {"Co": 2.65}}, "structure": {"cell": {"a": 6.622, "b": 7.125, "c": 6.241}, "sites": [["Ca", "2a", 0, 0, 0], ["Co", "2d", 0, 0, 0.5], ["Te", "4l", 0, 0.5, 0.2549], ["O", "4i", 0, 0.3264, 0], ["O", "4j", 0, 0.3153, 0.5], ["O", "8o", 0.2202, 0, 0.2642]], "relaxed_in": "r²SCAN+U (U = 2.3 eV on Co)", "starting_structure": "a calculated one from the Alexandria database"}, "ground_state": {"method": "r²SCAN+U", "program": "dft", "energy_above_hull_meV_per_atom": 109, "band_gap_eV": 1.23, "band_gap_with_spin_orbit_eV": 1.24, "magnetic_order": "antiferromagnetic"}, "notes_on_the_results": {"notes": ["Spin–orbit coupling doesn't change the gap in r²SCAN+U on this structure, and so is taken not to change HSE06's."]}, "run_times": {"this_property": ["HSE06 single point with band energies (24 atoms, 30 k-points, bands at 6 k-points, spin-polarised): 51 s on 16 vCPUs (AMD EPYC)."]}}